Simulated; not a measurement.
{"series": "On bare monoclinic HfO₂(-111), one Hf atom takes 1 of an anionic ligand", "what_changes": "the ligand", "about": "These values are gathered from the members' own records, and the series may have further members that aren't given here. A pair of members is compared in the methods that have both. The methods disagree on it if two put it in opposite orders, each by more than any stated margin, and it's otherwise too close to tell if one is within that margin. Signs are counted likewise. A percentage is null where the mean size is within the margin. Agreement between methods doesn't show that they're right.", "quantities": [{"quantity": "the energy to take up the last ligand from its acid, in eV", "methods_and_checks": ["A model of a step in thermal atomic layer etching. Materials and reagents are varied systematically, so this pair needn't be a known or workable etch. Each value is the energy of its equation's right side less the left, so a large positive one is a very unfavourable step. What isn't in square brackets is a gas. Each gas is the one written molecule, though some would condense or form dimers, as those of Al and Ga do strongly. Plane-wave PAW DFT, with no zero-point terms. Learned potentials proposed the structures, r²SCAN+rVV10 converged them, and any other method is a single point on those. RPBE has no dispersion term, so can put a state that dispersion binds, as it does a large adsorbed molecule, far too high. This sort missed our check against whether acetylacetone etches oxide powders continuously, a little or not at all, which tests only an order. Over 9 cases, the energy of an atom's whole removal from one flat face in r²SCAN+rVV10 put 7 of 20 like pairs (35%) in the measured order, where the mark was 75% and chance gives 50%. So these energies alone don't tell which oxides an acid etches. No other acid was tested. Split afterwards, 4 of 6 pairs of one valence were right, but only 3 of the other 14. The likely reason is that these energies lack the entropy of the gas that is used up, and so favour a metal that takes more ligands. With two or more ligands on the atom, one search alone can miss a far lower form. "], "members": [{"member": "CF₃COO", "note": "[surface] + CF₃COOH → [Hf with 1 CF₃COO, 1 H].", "r²SCAN+rVV10": -3.07, "HSE06-D3(BJ)": -2.98, "rev-vdW-DF2": -2.66, "RPBE": -1.67, "ωB97M-V": -3.15}, {"member": "CH₃COO", "note": "[surface] + CH₃COOH → [Hf with 1 CH₃COO, 1 H].", "r²SCAN+rVV10": -3.0, "HSE06-D3(BJ)": -2.9, "rev-vdW-DF2": -2.6, "RPBE": -1.58, "ωB97M-V": -3.08}, {"member": "HCOO", "note": "[surface] + HCOOH → [Hf with 1 HCOO, 1 H].", "r²SCAN+rVV10": -2.95, "HSE06-D3(BJ)": -2.83, "rev-vdW-DF2": -2.55, "RPBE": -1.6, "ωB97M-V": -3.02}, {"member": "Me₂amd", "note": "[surface] + H(Me₂amd) → [Hf with 1 Me₂amd, 1 H]. Me₂amd is N,N'-dimethylacetamidinate.", "r²SCAN+rVV10": -2.32, "HSE06-D3(BJ)": -2.35, "rev-vdW-DF2": -1.94, "RPBE": -0.49, "ωB97M-V": -2.41}, {"member": "OCH₃", "note": "[surface] + CH₃OH → [Hf with 1 OCH₃, 1 H]. With 1 OCH₃, a ligand is mainly bonded to a neighbouring Hf atom.", "r²SCAN+rVV10": -1.84, "HSE06-D3(BJ)": -1.72, "rev-vdW-DF2": -1.6, "RPBE": -0.7, "ωB97M-V": -1.94}, {"member": "OiPr", "note": "[surface] + iPrOH → [Hf with 1 OiPr, 1 H]. With 1 OiPr, a ligand is mainly bonded to a neighbouring Hf atom. OiPr is isopropoxide.", "r²SCAN+rVV10": -1.99, "HSE06-D3(BJ)": -1.93, "rev-vdW-DF2": -1.69, "RPBE": -0.48, "ωB97M-V": -2.13}, {"member": "SCH₃", "note": "[surface] + CH₃SH → [Hf with 1 SCH₃, 1 H].", "r²SCAN+rVV10": -1.9, "HSE06-D3(BJ)": -2.03, "rev-vdW-DF2": -1.63, "RPBE": -0.73, "ωB97M-V": -1.95}, {"member": "acac", "note": "[surface] + Hacac → [Hf with 1 acac, 1 H]. acac is acetylacetonate.", "r²SCAN+rVV10": -2.87, "HSE06-D3(BJ)": -2.82, "rev-vdW-DF2": -2.39, "RPBE": -0.9, "ωB97M-V": -3.03}, {"member": "acnac", "note": "[surface] + Hacnac → [Hf with 1 acnac, 1 H]. acnac is 4-iminopent-2-en-2-olate.", "r²SCAN+rVV10": -2.6, "HSE06-D3(BJ)": -2.61, "rev-vdW-DF2": -2.13, "RPBE": -0.53, "ωB97M-V": -2.74}, {"member": "dmae", "note": "[surface] + Hdmae → [Hf with 1 dmae, 1 H]. With 1 dmae, 1 of the surface's own O has changed site. That state's energy includes this, on which the methods can differ much. dmae is 2-dimethylaminoethoxide.", "r²SCAN+rVV10": -3.05, "HSE06-D3(BJ)": -2.97, "rev-vdW-DF2": -2.65, "RPBE": -1.01, "ωB97M-V": -3.2}, {"member": "hfac", "note": "[surface] + Hhfac → [Hf with 1 hfac, 1 H]. hfac is hexafluoroacetylacetonate.", "r²SCAN+rVV10": -3.23, "HSE06-D3(BJ)": -3.0, "rev-vdW-DF2": -2.62, "RPBE": -0.86, "ωB97M-V": -3.35}, {"member": "tfac", "note": "[surface] + Htfac → [Hf with 1 tfac, 1 H]. tfac is trifluoroacetylacetonate.", "r²SCAN+rVV10": -3.02, "HSE06-D3(BJ)": -2.91, "rev-vdW-DF2": -2.48, "RPBE": -0.81, "ωB97M-V": -3.19}], "agreement": {"margin": 0.03, "all methods but RPBE": {"on_each_member's_sign": {"agree": 12, "disagree": 0}, "on_each_pair's_order": {"agree": 55, "disagree": 5, "too_close_to_tell": 6}}, "all methods": {"on_each_member's_sign": {"agree": 12, "disagree": 0}, "on_each_pair's_order": {"agree": 43, "disagree": 18, "too_close_to_tell": 5}}, "HSE06-D3(BJ) against r²SCAN+rVV10": {"on_each_member's_sign": {"agree": 12, "disagree": 0}, "on_each_pair's_order": {"agree": 59, "disagree": 1, "too_close_to_tell": 6}, "mean_difference": 0.0658, "mean_absolute_difference_as_percent_of_the_mean_size": 3.5, "mean_absolute_difference_in_changes_between_members_as_percent_of_their_mean_size": 17.5}, "rev-vdW-DF2 against r²SCAN+rVV10": {"on_each_member's_sign": {"agree": 12, "disagree": 0}, "on_each_pair's_order": {"agree": 58, "disagree": 2, "too_close_to_tell": 6}, "mean_difference": 0.408, "mean_absolute_difference_as_percent_of_the_mean_size": 15.4, "mean_absolute_difference_in_changes_between_members_as_percent_of_their_mean_size": 21.7}, "ωB97M-V against r²SCAN+rVV10": {"on_each_member's_sign": {"agree": 12, "disagree": 0}, "on_each_pair's_order": {"agree": 60, "disagree": 1, "too_close_to_tell": 5}, "mean_difference": -0.113, "mean_absolute_difference_as_percent_of_the_mean_size": 4.2, "mean_absolute_difference_in_changes_between_members_as_percent_of_their_mean_size": 8.1}, "RPBE against r²SCAN+rVV10": {"on_each_member's_sign": {"agree": 12, "disagree": 0}, "on_each_pair's_order": {"agree": 45, "disagree": 15, "too_close_to_tell": 6}, "mean_difference": 1.71, "mean_absolute_difference_as_percent_of_the_mean_size": 64.3, "mean_absolute_difference_in_changes_between_members_as_percent_of_their_mean_size": 87.1}}}]}